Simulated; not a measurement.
{"formula": "Ga2AlN3", "space_group": "Imm2", "property": "point defect", "of": {"defect": "Si on Al's site"}, "method": {"name": "HSE06 supercell at one k-point, with the atoms held where r²SCAN left them after a search in PBEsol, and corrected for its size", "program": "VASP 6.6.1, with our DFT code for the band gap and the permittivities, and pydefect 0.10.1 for the correction", "known_error": "Twenty donors' levels were 0.13 eV from measured ones on average, but the eight deeper than 0.1 eV were 0.3 off and the worst 1.2."}, "notes": ["Charges from +1 to −1 were calculated, in a supercell of 72 atoms whose images lie 9.5 Å apart. There, at one mean-value k-point, away from Γ, VASP relaxed eleven defect structures with PBEsol, and then, with r²SCAN, the best at each charge that the defect held. A relaxation stops, often at its first step in the second functional, once it is predicted to gain under 4 meV more in the first or 8 meV in the second, and that gain is counted. One that runs out of steps may have up to 50 meV left. The size correction (after Kumagai and Oba) uses a static permittivity of 9.2.", "Only the nearest neighbours are listed, so longer bonds may be left out.", "The remaining notes are on the crystal's structure and ground state.", "The gap in r²SCAN is typically 20 to 30% too narrow, by our tests."], "caution": "Some of these results are doubtful; see the notes after them.", "values": {"host_band_gap_eV": 3.77, "stable_charges": [1, 0], "transition_levels": [{"charges": "+1/0", "above_valence_band_eV": 3.73, "below_conduction_band_eV": 0.04, "kind": "shallow donor"}]}, "structure": {"cell": {"a": 3.151, "b": 9.453, "c": 4.451}, "sites": [["Ga", "4d", 0, 0.3341, 0], ["Al", "2a", 0, 0, 0.0011], ["N", "2b", 0, 0.5, 0.7377], ["N", "4d", 0, 0.1627, 0.7565]], "relaxed_in": "r²SCAN", "starting_structure": "a calculated one from the Alexandria database"}, "ground_state": {"method": "r²SCAN", "program": "our DFT code", "energy_above_hull_meV_per_atom": 13, "magnetic_order": "none"}, "notes_on_the_results": {"notes": ["VASP then ran HSE06 on two of the defect's structures and on the perfect cell, with the atoms held. Those are the states that were stable in r²SCAN or might become so, and the hybrid hasn't tested any other charge. The valence-band top is the perfect cell's highest level, moved by r²SCAN's step from its k-point to the true top, and the gap of 3.8 eV is HSE06's by our DFT code.", "As the Fermi level rises through the gap, the defect's charge goes from +1 to 0. (+1/0) is shallow: no deeper state of its electron was found, and a hydrogen-like model with a calculated band mass of 0.23 free-electron masses binds it by roughly 0.038 eV. No negative state was found to be stable in the gap.", "Counting from the valence-band top, the study from r²SCAN's energies, in the same gap, has (+1/0) shallow, about 0.038 eV from the conduction-band bottom by a hydrogen-like model.", "At a charge of +1, it has 4 N at 1.78 Å, where Al had 4 N at 1.89 Å.", "In HSE06 some of the charge is in a band at a charge of 0, so that state is left out.", "These further numbers aren't settled. A state at a charge of 0 isn't counted, since some of the charge is in a band. If it is counted, then by HSE06's own states, at +1 and 0, (+1/0) lies 0.82 eV inside the conduction band. The energy of so spread an electron depends on the cell. At its one k-point, the perfect crystal's lowest empty level lies 1.26 eV above the conduction-band bottom, and the electron gains up to 0.16 eV by exchange with itself.", "A shallow level's depth isn't the hybrid's own, since the model takes its mass and permittivity from the study in r²SCAN. HSE06 often makes so wide a gap too narrow, by a few tenths of an eV or, in the widest, by over 2 eV, so levels may lie further from one edge or both than is given, and one just inside the true gap may be missed."]}, "run_times": {"this_property": ["Our DFT code, r²SCAN single point (6 atoms, 135 k-points): 6 s on 4 vCPUs (Intel Xeon Platinum 8488C).", "Our DFT code, HSE06 single point (6 atoms, 135 k-points): 12 s on 16 vCPUs (AMD EPYC).", "Our DFT code, r²SCAN single point with band energies (6 atoms, 243 k-points, bands at 4 k-points): 9 s on 4 vCPUs (Intel Xeon Platinum 8175M).", "Our DFT code, r²SCAN DFPT Γ-point phonons, permittivity and Born charges with their ground state (6 atoms, 240 k-points, further k-points of its own for the field's response): 40 s on 4 vCPUs (Intel Xeon 6975P-C).", "pydefect, finite-size charge corrections, 11 runs: 2 to 3 s each on 4 vCPUs, summing to 25 s.", "Its runs, timed or not, include those on the perfect crystal, and the semilocal search for the defect's structures."]}}